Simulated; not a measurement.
{"formula": "SrIrGa4", "space_group": "Pmma", "property": "Bader charges", "method": {"name": "r²SCAN, with Bader's analysis of the density", "program": "our DFT code", "known_error": "In our tests on over 100 crystals, our DFT code's and VASP's mean charges of an element differed by 0.01 e in the median, and by about 0.3 e at most, in perchlorates, where our DFT code's match a calculation with all the electrons."}, "notes": ["Sites are numbered by element in the order of the structure's list, and are given only where an element's atoms differ by 0.05 e or more.", "A Bader charge is not an oxidation state: in a salt it's usually smaller, and in an alloy it also counts how the atoms share the space.", "Our own script averages the atoms' charges, and gives any maximum of the density on a bond between two like atoms of a non-metal or metalloid to those atoms.", "Electrons between the atoms, as in an electride, count as an atom's unless the density has a maximum there.", "The values leave out spin–orbit coupling."], "structure": {"cell": {"a": 7.876, "b": 4.094, "c": 7.253}, "sites": [["Sr", "2e", 0.25, 0, 0.3839], ["Ir", "2e", 0.25, 0, 0.8163], ["Ga", "2a", 0, 0, 0], ["Ga", "2f", 0.25, 0.5, 0.0552], ["Ga", "4j", 0.0672, 0.5, 0.7018]], "relaxed_in": "r²SCAN", "starting_structure": "a calculated one, made by putting other elements into a structure from the Materials Project or the Crystallography Open Database and relaxing it with the learned potential PET-OMat"}, "values": {"mean_charges_e": {"Sr": 1.34, "Ir": -1.5, "Ga": 0.04}, "charges_of_unlike_sites_e": {"Ga1": 0.37, "Ga2": -0.07, "Ga3": -0.07}, "mean_basin_volumes_Å3": {"Sr": 18.6, "Ir": 23.3, "Ga": 18.7}}, "ground_state": {"method": "r²SCAN", "program": "our DFT code", "energy_above_hull_meV_per_atom": 37, "magnetic_order": "none"}, "run_times": {"this_property": ["Our DFT code, r²SCAN single point with Bader charges (12 atoms, 360 k-points): 56 s on 4 vCPUs (AMD EPYC)."]}}